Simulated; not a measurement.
{"formula": "CH3ON5", "space_group": "Cc", "property": "relaxed structure and formation energy", "method": {"name": "r²SCAN+rVV10", "program": "dft", "known_error": "On molecular and organic crystals with hydrogen in our tests, none with a Hubbard U, it put 14 formation energies 0.1 eV per atom below their measured enthalpies, and made volumes 5% too small, on average. Its competing phases and elements may have used any of our builds. Put on one zero, their energies agreed within 0.13 meV per atom in nine of ten, but about one magnetic run in fifty ended in another state."}, "notes": ["A learned potential took the relaxation's first steps, and DFT finished it. No distortion of lower symmetry was looked for, except any that an order of spins or orbitals brings, so the crystal may be unstable against one.", "The hull is built from a list of measured and predicted phases of these elements, in the same method. Most of those were relaxed by a learned potential and then loosely by DFT, which in a few left the potential's cell as it was.", "The formation energy leaves out zero-point energy, which matters with so much hydrogen, and in our tests those of compounds rich in N–H bonds lay 0.06 to 0.19 eV per atom below their measured enthalpies.", "The cohesive energy is relative to free atoms, and not to free molecules.", "An organic compound can lie far above the hull and still keep, since its bonds change only over high barriers.", "A label such as H1 counts that element's sites, in the structure's order.", "The formation energy is relative to graphite, H₂ molecules, O₂ molecules and N₂ molecules.", "In a crystal of molecules, the gap in r²SCAN+rVV10 was typically 35 to 45% narrower than by G₀W₀ in our tests."], "values": {"formation_energy_eV_per_atom": -0.001, "energy_above_hull_meV_per_atom": 419, "cohesive_energy_eV_per_atom": 4.16, "band_gap_eV": 3.45, "gap_is_direct": true, "least_direct_gap_eV": 3.45, "density_g_per_cm3": 1.8, "volume_Å3_per_atom": 9.3, "magnetic_order": "none", "dimensions_of_bonding": 0, "is_polar": true, "nearest_neighbours_Å": {"H–N": 1.02, "N–N": 1.28, "O–N": 1.31, "C–N": 1.32}, "neighbours": {"C": "3 N (1 at 1.32, 1 at 1.34 and 1 at 1.35 Å)", "H1": "1 N at 1.10 Å, facing 1 O at 1.47 Å (N–H···O 173°)", "H2": "1 N at 1.02 Å, facing 1 N at 2.00 Å (N–H···N 171°)", "H3": "1 N at 1.02 Å, facing 1 N at 2.04 Å (N–H···N 164°)", "O": "1 N at 1.31 Å", "N1": "1 O at 1.31 Å, 1 N at 1.35 Å and 1 C at 1.35 Å", "N2": "1 H at 1.10 Å, 1 C at 1.34 Å and 1 N at 1.35 Å (C–N–N 110°)", "N3 and N4": "2 N at 1.28 to 1.35 Å (108° apart)", "N5": "2 H at 1.02 Å (120° apart) and 1 C at 1.32 Å"}, "lowest_mixture_of_other_formulas": [{"formula": "NH4CH2O2N", "space_group": "Ibam", "share_of_atoms": 0.55, "formation_energy_eV_per_atom": -0.731, "structure_is_from": "the Materials Project"}, {"formula": "N2", "space_group": "P4_2/mnm", "share_of_atoms": 0.4, "formation_energy_eV_per_atom": -0.047, "structure_is_from": "the Materials Project"}, {"formula": "C", "share_of_atoms": 0.05}], "energy_above_that_mixture_meV_per_atom": 419}, "structure": {"cell": {"a": 11.639, "b": 3.466, "c": 10.173, "beta": 114.91}, "sites": [["C", "4a", 0, 0.1078, 0], ["H", "4a", 0.0603, 0.185, 0.7118], ["H", "4a", 0.3226, 0.4792, 0.9811], ["H", "4a", 0.3316, 0.2551, 0.3383], ["O", "4a", 0.0396, 0.4294, 0.8175], ["N", "4a", 0.0761, 0.2548, 0.9424], ["N", "4a", 0.0796, 0.0332, 0.6287], ["N", "4a", 0.1982, 0.2048, 0.036], ["N", "4a", 0.2006, 0.0306, 0.1486], ["N", "4a", 0.3751, 0.3775, 0.4382]], "relaxed_in": "r²SCAN+rVV10", "before_relaxation": {"source": "a calculated one from the Materials Cloud three-dimensional crystals database, as copied in the data set Massive Atomic Diversity", "space_group": "Cc", "cell": {"a": 11.516, "b": 3.626, "c": 10.26, "beta": 114.52}, "sites": [["C", "4a", 0, 0.0999, 0], ["H", "4a", 0.0618, 0.1551, 0.7183], ["H", "4a", 0.3208, 0.4589, 0.9823], ["H", "4a", 0.3285, 0.2986, 0.335], ["O", "4a", 0.0395, 0.3887, 0.8143], ["N", "4a", 0.0764, 0.2482, 0.9421], ["N", "4a", 0.0809, 0.0012, 0.6329], ["N", "4a", 0.1986, 0.241, 0.0401], ["N", "4a", 0.2012, 0.0893, 0.1547], ["N", "4a", 0.3745, 0.4259, 0.4333]]}}, "notes_on_the_results": {"notes": ["The strongest bonds, judged by their lengths, form separate CH₃ON₅ groups, and the shortest contact between those is H–O at 1.47 Å. Between atoms other than H it is O–N at 2.56 Å.", "Another structure of this formula, in space group P-1, made of separate C₂O₂N₈ and N₂H₆ groups, lies 39 meV per atom above the crystal.", "No moments survive from a start with parallel spins.", "The band gap is direct, at Γ."]}, "run_times": {"relaxation_and_ground_state": ["The learned potential PET-MAD, first guess at the structure, which DFT may not use (20 atoms): 16 s on 4 vCPUs (Intel Xeon).", "r²SCAN+rVV10 single point (20 atoms, 54 k-points, spin-polarised): 10 s on 16 vCPUs (Intel Xeon).", "r²SCAN+rVV10 relaxation, 2 runs (20 atoms): 7 s (240 k-points, 2 steps) and 18 s (54 k-points, 14 steps) on 16 vCPUs (Intel Xeon).", "r²SCAN+rVV10 single point with band energies (20 atoms, 54 k-points, bands at 102 k-points): 12 s on 16 vCPUs (Intel Xeon).", "r²SCAN+rVV10 single point with band energies (20 atoms, 54 k-points, bands at 5 k-points): 13 s on 4 vCPUs (Intel Xeon).", "Together these used 14 vCPU-minutes."]}}